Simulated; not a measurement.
{"formula": "CaAu4In", "space_group": "Cmmm", "property": "Bader charges", "method": {"name": "r²SCAN, with Bader's analysis of the density", "program": "our DFT code", "known_error": "In our tests on over 100 crystals, our DFT code's and VASP's mean charges of an element differed by 0.01 e in the median, and by about 0.3 e at most, in perchlorates, where our DFT code's match a calculation with all the electrons."}, "notes": ["Sites are numbered by element in the order of the structure's list, and are given only where an element's atoms differ by 0.05 e or more.", "A Bader charge is not an oxidation state: in a salt it's usually smaller, and in an alloy it also counts how the atoms share the space.", "Our own script averages the atoms' charges, and gives any maximum of the density on a bond between two like atoms of a non-metal or metalloid to those atoms.", "Electrons between the atoms, as in an electride, count as an atom's unless the density has a maximum there.", "The values leave out spin–orbit coupling."], "structure": {"cell": {"a": 5.182, "b": 8.927, "c": 5.159}, "sites": [["Ca", "2a", 0, 0, 0], ["Au", "4i", 0, 0.3358, 0], ["Au", "4j", 0, 0.1715, 0.5], ["In", "2c", 0.5, 0, 0.5]], "relaxed_in": "r²SCAN", "starting_structure": "a calculated one from the Alexandria database"}, "values": {"mean_charges_e": {"Ca": 1.4, "Au": -0.55, "In": 0.81}, "charges_of_unlike_sites_e": {"Au1": -0.58, "Au2": -0.52}, "mean_basin_volumes_Å3": {"Ca": 11.9, "Au": 22.6, "In": 17.1}}, "ground_state": {"method": "r²SCAN", "program": "our DFT code", "energy_above_hull_meV_per_atom": 68, "magnetic_order": "none"}, "run_times": {"this_property": ["Our DFT code, r²SCAN single point with Bader charges (6 atoms, 720 k-points): 41 s on 4 vCPUs (Intel Xeon)."]}}